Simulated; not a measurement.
{"formula": "Mn2AuBr8", "space_group": "C2/m", "property": "magnetic ordering temperature, exchange couplings and magnons", "method": {"name": "r²SCAN linear response, with a classical Monte Carlo", "program": "The DFT code and UppASD 6.0.2"}, "notes": ["These values belong to the calculated collinear order, which may well not be the real one, and another order would have others.", "The spins are turned slightly, with all the electrons free to relax, and the energy is mapped on E = −Σ J e·e over pairs of unit vectors, so a positive J favours parallel spins.", "The response leaves out the U with which the crystal was relaxed.", "The model leaves out anisotropy, which can hold a collinear order against a small gain.", "The Curie–Weiss temperature is much rougher than an ordering temperature, and can have the wrong sign where couplings compete.", "A coupling's neighbours are the number of such pairs that an atom of its first site has, on average.", "The values leave out spin–orbit coupling.", "The remaining notes are on the crystal's structure and ground state.", "r²SCAN+U+rVV10 can choose the wrong magnetic order, or give one to a crystal that really has none."], "caution": "Some of these results are doubtful; see the notes after them.", "values": {"curie_temperature_K": null, "mean_field_temperature_K": null, "curie_weiss_temperature_K": 116, "model_keeps_the_order": false, "magnon_bandwidth_meV": null, "mean_spins_with_what_they_induce_μB": {"Mn": 4.5}, "chief_couplings": [{"pair": "Mn–Mn", "distance_Å": 3.77, "neighbours": 1, "J_meV": 9.6}, {"pair": "Mn–Mn", "distance_Å": 4.6, "neighbours": 2, "J_meV": -0.9}, {"pair": "Mn–Mn", "distance_Å": 7.1, "neighbours": 2, "J_meV": -0.25}, {"pair": "Mn–Mn", "distance_Å": 8.34, "neighbours": 1, "J_meV": 20.6}, {"pair": "Mn–Mn", "distance_Å": 8.86, "neighbours": 4, "J_meV": 0.24}, {"pair": "Mn–Mn", "distance_Å": 9.96, "neighbours": 2, "J_meV": 0.47}]}, "structure": {"cell": {"a": 11.549, "b": 7.099, "c": 10.576, "beta": 130.43}, "sites": [["Mn", "4i", 0.0848, 0, 0.3962], ["Au", "2a", 0, 0, 0], ["Br", "4i", 0.1792, 0, 0.6894], ["Br", "4i", 0.3428, 0, 0.4845], ["Br", "8j", -0.0249, 0.242, 0.1462]], "relaxed_in": "r²SCAN+U+rVV10 (U = 1.7 eV on Mn)", "starting_structure": "a calculated one from the Alexandria database"}, "ground_state": {"method": "r²SCAN+U+rVV10", "program": "dft", "energy_above_hull_meV_per_atom": 93, "magnetic_order": "ferromagnetic", "kind_of_order_is_decided_in_this_method": false}, "notes_on_the_results": {"notes": ["An oxide or a halide without a gap is often a false metal, whose couplings can be far from the real crystal's.", "In this calculation it is a metal.", "All of one atom's couplings add up to: Mn +29.9 meV. The model fades them out between 12 and 24 Å, and each sum is of the faded ones, though the chief couplings are given whole.", "Cooled in UppASD, the model ends in another collinear order, 1.1 meV per spin below this order. That gain is 7.0% of the cooled state's energy. In that state the Mn–Mn pairs at 4.60 Å that are parallel in this order have a mean cosine of −1.00, and the Mn–Mn pairs at 9.96 Å that are parallel in this order have a mean cosine of −1.00.", "In a classical Monte Carlo (UppASD) the cooled state orders at 35 K, against 124 K in mean field. Since that state isn't the collinear order that was calculated, neither of its temperatures is given as a value. In one direction its order has next to no stiffness, since its layers or chains are hardly coupled or since couplings cancel, and a lone layer or chain of such spins never quite orders. So the Monte Carlo's figure is only an estimate: the temperature at which the order spreads across the finite sample that was simulated, or across one of its layers. Whether and where the real crystal orders would depend on its anisotropy and on quantum fluctuations, which are left out.", "The response is on a k-mesh of 288 points, with a smearing of 0.1 eV.", "A metal's distant couplings converge slowly. In our test on 142 metals of up to 16 atoms, by the force theorem, a k-mesh 1.5 times as fine, with the couplings faded out by 36 Å, changed the mean-field temperature by a median 1%. It changed those stiffnesses and magnon speeds that we would give as values by a median 3%, and one in ten by over 14%, and it reversed the order's stability against small turns in 9 of the metals.", "The remaining notes are on the crystal's structure and ground state.", "The crystal's relaxation moved far from the starting structure.", "The magnetic order is undecided, since the lowest states are too close to rank with confidence.", "The crystal comes out as a metal with its U, which suits insulators: a U favours moments, and an order of charges or orbitals that would open a gap can be missed."]}, "run_times": {"this_property": ["r²SCAN single point (11 atoms, 48 k-points, spin-polarised, light settings): 34 s on 4 vCPUs (Intel Xeon).", "r²SCAN single point with exchange couplings (11 atoms, 288 k-points, spin-polarised): 8.9 min on 8 vCPUs (Intel Xeon).", "UppASD, classical Heisenberg Monte Carlo temperature scan with the model's ground state (2 spins and 349 couplings per cell, supercells of some thousands of spins): 3.4 min on 2 vCPUs (Intel Xeon).", "Together these used 80 vCPU-minutes."]}}